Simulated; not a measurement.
{"formula": "Nb5SnB2", "space_group": "I4/mcm", "property": "plasma frequency and Fermi velocity", "method": {"name": "r²SCAN", "program": "The DFT code and BoltzTraP2 26.3.1", "known_error": "In our tests on 28 metals, its plasma frequencies missed the measured ones by 13% in the median and were mostly too high, most of all in the magnets Fe and FeSn, at 1.7 and 2.6 times the measured."}, "notes": ["BoltzTraP2 interpolated the bands from 89 irreducible k-points. The sums over the Fermi surface are at 300 K, without spin–orbit coupling. The plasma frequency is Drude's, unscreened. All electrons are taken to have one mean free path λ, which isn't calculated. Correlations that make electrons heavier are left out."], "structure": {"cell": {"a": 6.387, "c": 12.084}, "sites": [["Nb", "4c", 0, 0, 0], ["Nb", "16l", 0.1653, 0.6653, 0.129], ["Sn", "4a", 0, 0, 0.25], ["B", "8h", 0.3805, 0.8805, 0]], "relaxed_in": "r²SCAN", "starting_structure": "a calculated one from the Alexandria database"}, "values": {"plasma_frequency_eV": 2.8, "rms_fermi_velocity_1e5_m_per_s": 3.35, "resistivity_times_mean_free_path_1e-16_ohm_m2": 22.2, "lowest_plasma_frequency_eV": 2.78, "highest_plasma_frequency_eV": 2.83, "resistivity_times_mean_free_path_along_best_axis_1e-16_ohm_m2": 21.1, "resistivity_times_mean_free_path_along_worst_axis_1e-16_ohm_m2": 22.8}, "ground_state": {"method": "r²SCAN", "program": "dft", "energy_above_hull_meV_per_atom": 57, "magnetic_order": "none"}, "notes_on_the_results": {"notes": ["The plasma frequency is 2.78 eV in the ab plane and 2.83 along c, with a root mean square of 2.80. On their own k-mesh, these sums have 0.41 states per eV and atom at the Fermi level.", "The resistivity times λ is 22.8 × 10⁻¹⁶ Ω m² in the ab plane and 21.1 along c, with a harmonic mean of 22.2."]}, "run_times": {"this_property": ["r²SCAN single point with band energies, 3 runs (16 atoms, 200 k-points): from 9 s (bands at 38 k-points) to 27 s (bands at 320 k-points) on 16 vCPUs (AMD EPYC), summing to 46 s.", "BoltzTraP2, band interpolation and Boltzmann transport, 2 runs (16 atoms, 8 bands): 3 s (38 irreducible k-points) and 3 s (89 irreducible k-points) on 4 vCPUs (Intel Xeon).", "Together these used 13 vCPU-minutes."]}}